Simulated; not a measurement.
{"formula": "Mn3Rh", "space_group": "I4/mmm", "property": "plasma frequency and Fermi velocity", "method": {"name": "r²SCAN", "program": "The DFT code and BoltzTraP2 26.3.1", "known_error": "In our tests on 28 metals, its plasma frequencies missed the measured ones by 13% in the median and were mostly too high, most of all in the magnets Fe and FeSn, at 1.7 and 2.6 times the measured."}, "notes": ["BoltzTraP2 interpolated the bands from 161 irreducible k-points. The sums over the Fermi surface are at 300 K, without spin–orbit coupling. The plasma frequency is Drude's, unscreened. All electrons are taken to have one mean free path λ, which isn't calculated. Correlations that make electrons heavier are left out.", "These are the figures of the magnetic order that is given, and can change much with that order.", "The remaining notes are on the crystal's structure and ground state.", "r²SCAN can give a metal moments that are too large, or that the real one lacks, and can choose the wrong order.", "r²SCAN's large moments on Mn made several metals' volumes over 5% too large in our tests."], "caution": "The crystal's structure or ground state is in some doubt; see the notes after the results.", "values": {"plasma_frequency_eV": 2.8, "rms_fermi_velocity_1e5_m_per_s": 3.1, "resistivity_times_mean_free_path_1e-16_ohm_m2": 21.2, "lowest_plasma_frequency_eV": 2.23, "highest_plasma_frequency_eV": 3.04, "resistivity_times_mean_free_path_along_best_axis_1e-16_ohm_m2": 18.5, "resistivity_times_mean_free_path_along_worst_axis_1e-16_ohm_m2": 29.8, "spin_polarisation_of_current_percent": -18}, "structure": {"cell": {"a": 3.839, "c": 15.272}, "sites": [["Mn", "4c", 0, 0.5, 0], ["Mn", "4d", 0, 0.5, 0.25], ["Mn", "4e", 0, 0, 0.1222], ["Rh", "4e", 0, 0, 0.3761]], "relaxed_in": "r²SCAN", "starting_structure": "a calculated one from the Alexandria database"}, "ground_state": {"method": "r²SCAN", "program": "dft", "energy_above_hull_meV_per_atom": 8, "magnetic_order": "ferrimagnetic"}, "notes_on_the_results": {"notes": ["The plasma frequency is 3.04 eV in the ab plane and 2.23 along c, with a root mean square of 2.80.", "The resistivity times λ is 18.5 × 10⁻¹⁶ Ω m² in the ab plane and 29.8 along c, with a harmonic mean of 21.2.", "The mean plasma frequency is 1.79 eV for the majority spin and 2.15 eV for the minority spin, which add in squares. In these sums the two spins have 0.23 and 0.21 states per eV and atom, with root-mean-square velocities of 2.74 and 3.45 × 10⁵ m/s. With one relaxation time, the current's spin polarisation is 18%, in favour of the minority spin.", "The remaining notes are on the crystal's structure and ground state.", "The crystal lies 8 meV per atom above another structure of this formula, a measured one (COD 1523211) in space group Pm-3m.", "A non-collinear magnetic order, of which none was calculated, is likely to be lower.", "In its magnetic order, a distortion shifts atoms by up to 0.02 Å, which is averaged out in the structure that is given."]}, "run_times": {"this_property": ["r²SCAN single point with band energies, 3 runs (8 atoms, 784 k-points, spin-polarised): from 27 s (bands at 72 k-points) to 34 s (bands at 320 k-points) on 16 vCPUs (Intel Xeon), summing to 88 s.", "BoltzTraP2, band interpolation and Boltzmann transport, 2 runs (8 atoms): 8 s (12 bands, 72 irreducible k-points) and 9 s (13 bands, 161 irreducible k-points) on 4 vCPUs (AMD EPYC).", "Together these used 25 vCPU-minutes."]}}